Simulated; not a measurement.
{"formula": "VCoNiIr", "space_group": "Pmmm", "property": "Bader charges", "method": {"name": "r²SCAN, with Bader's analysis of the density", "program": "our DFT code", "known_error": "In our tests on over 100 crystals, our DFT code's and VASP's mean charges of an element differed by 0.01 e in the median, and by about 0.3 e at most, in perchlorates, where our DFT code's match a calculation with all the electrons."}, "notes": ["A Bader charge is not an oxidation state: in a salt it's usually smaller, and in an alloy it also counts how the atoms share the space.", "Our own script averages the atoms' charges, and gives any maximum of the density on a bond between two like atoms of a non-metal or metalloid to those atoms.", "Electrons between the atoms, as in an electride, count as an atom's unless the density has a maximum there.", "The values leave out spin–orbit coupling.", "The remaining notes are on the crystal's structure and ground state.", "r²SCAN puts the magnetic metals Cr, Fe and Co too low in energy beside many of their compounds, so one that has been made can seem unstable, most of all where that element is among its competing phases.", "r²SCAN can give a metal moments that are too large, or that the real one lacks, and can choose the wrong order."], "values": {"mean_charges_e": {"V": 1.24, "Co": 0.02, "Ni": -0.21, "Ir": -1.05}, "mean_basin_volumes_Å3": {"V": 8.8, "Co": 10.8, "Ni": 11.1, "Ir": 17.4}}, "structure": {"cell": {"a": 3.599, "b": 3.636, "c": 3.678}, "sites": [["V", "1a", 0, 0, 0], ["Co", "1d", 0.5, 0, 0.5], ["Ni", "1g", 0, 0.5, 0.5], ["Ir", "1f", 0.5, 0.5, 0]], "relaxed_in": "r²SCAN", "starting_structure": "a calculated one from the Alexandria database"}, "ground_state": {"method": "r²SCAN", "program": "our DFT code", "energy_above_hull_meV_per_atom": 21, "magnetic_order": "ferrimagnetic"}, "run_times": {"this_property": ["Our DFT code, r²SCAN single point with Bader charges (4 atoms, 4,394 k-points, spin-polarised): 67 s on 16 vCPUs (AMD EPYC)."]}}